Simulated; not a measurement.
{"formula": "La4Cu3MoO12", "space_group": "P2_1/m", "property": "relaxed structure and formation energy", "method": {"name": "r²SCAN", "program": "dft", "known_error": "On oxides and halides in our tests, it missed measured formation enthalpies by 0.07 eV per atom and volumes by 1% on average. Its competing phases and elements may have used one too. Put on one zero, their energies agreed within 0.13 meV per atom in nine of ten, but about one magnetic run in fifty ended in another state."}, "notes": ["The hull is built from a list of measured and predicted phases of these elements, in the same method. Most of those were relaxed by a learned potential and then loosely by DFT, which in a few left the potential's cell as it was.", "In our tests the cohesive energies of 22 transition metals missed by 0.4 eV per atom on average, and a compound carries its elements' errors in proportion.", "A label such as La1 counts that element's sites, in the structure's order.", "The formation energy is relative to double hcp La, fcc Cu, bcc Mo and O₂ molecules.", "r²SCAN can choose the wrong magnetic order, or give one to a crystal that really has none."], "caution": "Some of these results are doubtful; see the notes after them.", "values": {"formation_energy_eV_per_atom": -2.57, "energy_above_hull_meV_per_atom": 21, "cohesive_energy_eV_per_atom": 5.93, "band_gap_eV": 0.94, "gap_is_direct": true, "least_direct_gap_eV": 0.94, "density_g_per_cm3": 5.75, "volume_Å3_per_atom": 14.93, "magnetic_order": "antiferromagnetic", "kind_of_order_is_decided_in_this_method": false, "net_moment_μB_per_formula_unit": 0.0, "dimensions_of_bonding": 3, "is_polar": false, "nearest_neighbours_Å": {"Cu–O": 1.82, "Mo–O": 1.82, "La–O": 2.4}, "neighbours": {"La1 and La2": "8 O at 2.40 to 2.78 Å [LaO₈ cube]", "Cu1 and Cu2": "3 O at 1.82 to 1.97 Å [CuO₃, flat, with angles of 100 and 159°]", "Cu3": "4 O (2 at 1.82, 1 at 1.95 and 1 at 2.60 Å) [CuO₄, with angles of 87, 100, 119 and 160°; 1 more O at 2.77 Å]", "Mo": "5 O (3 at 1.82 and 2 at 1.90 Å) [MoO₅ trigonal bipyramid]", "O1": "3 Cu (1 at 1.95 and 2 at 1.97 Å) and 2 La at 2.76 Å", "O2 and O3": "1 Mo at 1.82 Å and 2 La at 2.74 to 2.77 Å", "O4": "1 Mo at 1.82 Å, 1 Cu at 2.60 Å and 2 La at 2.78 Å", "O5, O6 and O7": "1 Cu at 1.82 to 1.84 Å and 3 La at 2.40 to 2.50 Å", "O8": "1 Mo at 1.90 Å and 3 La (1 at 2.48, 1 at 2.50 and 1 at 2.51 Å)"}, "shortest_distances_of_other_pairs_Å": {"La–Cu": 3.35, "Cu–Cu": 3.37, "La–Mo": 3.57, "La–La": 3.89, "Cu–Mo": 3.89}, "lowest_mixture_of_other_formulas": [{"formula": "La2MoO6", "space_group": "I4_1/acd", "share_of_atoms": 0.45, "formation_energy_eV_per_atom": -3.18, "structure_is_from": "the Materials Project"}, {"formula": "La2CuO4", "space_group": "I4/mmm", "share_of_atoms": 0.35, "formation_energy_eV_per_atom": -2.874, "structure_is_from": "the Materials Project"}, {"formula": "CuO", "space_group": "C2/c", "share_of_atoms": 0.2, "formation_energy_eV_per_atom": -0.771, "structure_is_from": "the Materials Project"}], "energy_above_that_mixture_meV_per_atom": 21}, "measured": ["The calculation began from the structure of COD 1563688 (Enterkin et al., Journal of Solid State Chemistry, 2009, doi:10.1016/j.jssc.2009.11.019).", "Measured on La4Cu3MoO12 (Pm): volume 14.90 Å³/atom (153 K, diffraction)."], "structure": {"cell": {"a": 6.904, "b": 10.875, "c": 7.952, "beta": 90.02}, "sites": [["La", "4f", 0.2384, 0.0008, 0.1304], ["La", "4f", 0.2498, 0.5033, 0.6202], ["Cu", "2e", 0.1093, 0.25, 0.8376], ["Cu", "2e", 0.1104, 0.25, 0.4139], ["Cu", "2e", 0.5403, 0.25, 0.6335], ["Mo", "2e", 0.5816, 0.25, 0.1214], ["O", "2e", 0.2577, 0.25, 0.6259], ["O", "2e", 0.3175, 0.25, 0.1237], ["O", "2e", 0.7132, 0.25, 0.3192], ["O", "2e", 0.7132, 0.25, 0.9233], ["O", "4f", 0.0823, 0.0839, 0.8714], ["O", "4f", 0.0844, 0.0851, 0.3787], ["O", "4f", 0.4155, 0.5847, 0.3727], ["O", "4f", 0.4181, 0.5752, 0.8778]], "relaxed_in": "r²SCAN", "before_relaxation": {"source": "a measured one from the Crystallography Open Database", "space_group": "Pm", "cell": {"a": 6.856, "b": 10.98, "c": 7.915, "beta": 90.02}, "sites": [["La", "2c", 0, 0.2484, 0], ["La", "2c", 0.0103, 0.2507, 0.4923], ["La", "2c", 0.5109, 0.249, 0.2513], ["La", "2c", 0.5213, 0.2509, 0.741], ["Cu", "1a", 0.2186, 0, 0.2462], ["Cu", "1a", 0.6466, 0, 0.0258], ["Cu", "1a", 0.6506, 0, 0.4687], ["Cu", "1b", 0.3026, 0.5, 0.5005], ["Cu", "1b", 0.8646, 0.5, 0.2761], ["Cu", "1b", 0.8736, 0.5, 0.7149], ["Mo", "1a", 0.1801, 0, 0.7458], ["Mo", "1b", 0.3423, 0.5, 0.9951], ["O", "1a", 0.0346, 0, 0.5448], ["O", "1a", 0.0416, 0, 0.9468], ["O", "1a", 0.4436, 0, 0.7488], ["O", "1a", 0.5116, 0, 0.2468], ["O", "1b", 0.0226, 0.5, 0.5198], ["O", "1b", 0.0806, 0.5, 0.0268], ["O", "1b", 0.4446, 0.5, 0.7468], ["O", "1b", 0.4606, 0.5, 0.1808], ["O", "2c", 0.1766, 0.1651, 0.2408], ["O", "2c", 0.1836, 0.17, 0.7418], ["O", "2c", 0.3446, 0.3227, 0.9968], ["O", "2c", 0.3476, 0.334, 0.4988], ["O", "2c", 0.6776, 0.1677, 0.9928], ["O", "2c", 0.6836, 0.167, 0.4918], ["O", "2c", 0.8446, 0.3363, 0.7438], ["O", "2c", 0.8466, 0.3366, 0.2438]]}}, "notes_on_the_results": {"notes": ["DFT reaches this structure both by itself and after a learned potential has taken the relaxation's first steps. No distortion of lower symmetry was looked for, except any that an order of spins or orbitals brings, so the crystal may be unstable against one.", "The crystal's relaxation began in space group Pm with 40 atoms in the primitive cell, and ended within 0.03 Å of the higher symmetry of space group P2_1/m.", "Through its 8 O, La1 shares edges with 6 La, 1 Cu and 2 Mo, and corners with 2 La and 3 Cu. Through its 8 O, La2 shares edges with 6 La, 3 Cu and 1 Mo, and corners with 2 La and 2 Cu. Through their 3 O, Cu1 and Cu2 each share edges with 2 La, and corners with 4 La and 2 Cu (Cu–O–Cu 118 to 123°). Through its 4 O, Cu3 shares edges with 4 La, and corners with 2 La, 2 Cu (Cu–O–Cu 120 to 123°) and 1 Mo. Through its 5 O, Mo shares edges with 6 La, and a corner with 1 Cu.", "Learned potentials relaxed some other structures of this formula and put them higher, and DFT didn't calculate them. The nearest is in space group Im-3m, and is estimated to lie about 155 meV per atom higher.", "The relaxed crystal is itself among the listed phases, one from the Materials Project, and the Materials Project or the COD lists a sample in that entry's space group, which needn't be the relaxed crystal's.", "The magnetic order is undecided, since the lowest states are too close to rank with confidence.", "A non-collinear magnetic order, of which none was calculated, is likely to be lower.", "The band gap is direct, at the zone-boundary point k = (0.5, 0.5, 0). The conduction bands are as low at the zone-boundary point k = (0.5, 0, 0), to within 0.01 eV. Here k is in the reciprocal axes of the conventional cell.", "Without a U, the gap in r²SCAN of a compound with moments on an open d shell can be several times too narrow."]}, "run_times": {"relaxation_and_ground_state": ["The learned potential PET-MAD, first guess at the structure, which DFT may not use (40 atoms): 14 s on 4 vCPUs (AMD EPYC).", "r²SCAN single point, 52 runs: from 30 s (40 atoms, 36 k-points, light settings) to 3.1 min (80 atoms, 3×3×3 k-mesh, spin-polarised, light settings) on 16 vCPUs (AMD EPYC), summing to 74 min.", "r²SCAN relaxation, 8 runs (spin-polarised): from 74 s (40 atoms, 24 k-points, 7 steps) to 3.5 min (80 atoms, 36 k-points, 2 steps) on 16 vCPUs (AMD EPYC), summing to 16 min.", "r²SCAN single point with band energies, 3 runs (40 atoms, 72 k-points, spin-polarised): from 2.3 min (bands at 31 k-points) to 4.2 min (bands at 100 k-points) on 16 vCPUs (AMD EPYC), summing to 8.8 min.", "Together these used 27 vCPU-hours."]}}